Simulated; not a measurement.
{"property": "hyperfine couplings of a paramagnetic defect, as ESR and ENDOR would see them", "host": "α-Al₂O₃", "formula": "Al2O3", "defect": "Si on a site of Al next to Zn on a site of Al", "symbol": "Si_Al–Zn_Al", "charge": 1, "spin_S": "1/2", "method": "Every coupling is calculated by DFT, and not measured, in the plane-wave PAW program VASP 6.6.1 (a patched build), with the tensors as in Szász, Hornos, Marsman and Gali (Phys. Rev. B 88, 075202). Each is under its method's name: the screened hybrid HSE06; DD-PBE0, an unscreened hybrid with a share of 1/ε∞ = 0.322 of exact exchange (with ε∞ from r²SCAN in our DFT code); the meta-GGA r²SCAN; or the GGA PBEsol. With less exact exchange a trapped carrier tends to spread further. The cell has 190 sites, on r²SCAN's lattice from our DFT code, with the Γ point alone, a cutoff of 400 eV and the PAW files Al_GW, O, Si_GW and Zn_GW. The starting structure and the spin came from an earlier search over sites, shapes and spins, in r²SCAN and HSE06 in our DFT code. HSE06 relaxed it at that spin, aiming at forces under 0.05 eV/Å. Each method was then made self-consistent at that one structure and spin, from HSE06's orbitals. The contact term includes VASP's perturbative term for the core's polarisation at O, which VASP finds with a GGA's potential in every method. It leaves out the frozen core's polarisation at Al, Si and Zn. The calculation is scalar-relativistic, with no spin–orbit coupling, and so has no g shift and no orbital term. It has no vibrations either. Nuclear spins, moments and abundances are from EasySpin's table, after Stone (IAEA INDC(NDS)-0658 and 0650). For Zn the quadrupole moment is from Stone's later table (INDC(NDS)-0833).", "lab_check": "For nuclei other than transition-metal guests' own, the method passed its check against 73 measured couplings of 45 centres: HSE06's median error in a coupling's size was 7%, with 65 within 30%. DD-PBE0's was 7%, r²SCAN's 10% and PBEsol's 19%. HSE06's median error in 16 measured quadrupole couplings' sizes was 8%, and 58 of 71 centres had the point group of their source's model. Signs weren't checked, and many of the measured values were read from abstracts or from others' tables. Another 8 measured centres have no finished calculation.", "known_error": "In tests in HSE06 on a few centres, the largest coupling of the atom with the most spin changed by up to 7% in a cell twice as large (5 centres, in SiC, AlN, Si₃N₄ and HfO₂), by up to 3% with a higher cutoff and finer grids (9 centres), and by under 1% when relaxed further (10). In the first two of those tests, weaker couplings changed by up to 11% and 6%. All of those were at the Γ point. For five more centres in smaller cells of InGaZnO₄, In₂O₃ and ZnO, three of them at a mean-value point, the higher cutoff and finer grids changed none by over 4%. In narrower gaps the spin reaches further, and the errors are larger: for Se⁺ in Si, in PBEsol, 512 sites on a mesh changed the nearest Si's coupling by about 20%, and a weaker one by over a factor of two. Each PAW file was tested on a few small radicals or free ions, against all-electron X2C in PySCF in the same functional, with the coupling's operator by our own code. Each isotope below has VASP's error in a for the worst test with s-like spin, and for the worst with pure p or d spin, whose a comes from polarisation alone, where there was such a test. Those errors are percentages of the all-electron HSE06 value, and a positive one lies on the side away from zero. With p or d spin, much of r²SCAN's and PBEsol's difference from HSE06 in a is this error in the core's treatment, so b and the atoms' spins compare the functionals more fairly. The field gradients weren't tested in that way. Quadrupole couplings of B, Zn, Ga, Ge and In may be somewhat off. Searching 61 defects again, with three times the random moves, found a lower state at 7 of their 183 stable charges (4%).", "definitions": "Couplings are for H = S·A·I, with the state's whole spin S, and include the sign of the isotope's magnetic moment. The isotropic part a is the contact term. The axial part b is half of the dipolar principal value of largest size, so an axial tensor has a + 2b along its axis and a − b across it. At g = 2, 28.0 MHz splits a line by 1 mT. Vzz is the electric field gradient's principal value of largest size, and η is |Vxx − Vyy|/|Vzz|. In the methods other than HSE06, b and Vzz are from the principal values whose axes lie nearest to HSE06's. An atom's spin is the net spin, in electrons, of all the space that is nearer to it than to any other atom, so a vacancy's is shared among its neighbours. The parts by angular momentum are those within its PAW sphere, which misses much of a diffuse orbital and can take in some of a neighbour's. Places are in Å from the defect's middle. They and the axes are in the Cartesian frame of the primitive cell below. A small v is a vacancy.", "notes": ["The a of Zn is rough here, as it leaves out the core's polarisation. VASP's term for that is 12% of it in HSE06, 18% of it in r²SCAN and 30% of it in PBEsol.", "The quadrupole coupling of Al may be somewhat too small, through its PAW file."], "structure_in_HSE06": {"in_words": "One Si lies on a 6-fold site of Al, with 6 O at 1.73 to 1.88 Å. One Zn lies on a 6-fold site of Al, with 6 O at 1.92 to 2.24 Å. Those two atoms are 3.63 Å apart.", "atoms_as_element_x_y_z_spin": ["Si -0.01 -1.39 -1.16 0.00", "Zn 0.01 1.39 1.16 0.14", "O -0.75 -0.04 -0.38 0.00", "O -0.86 -2.69 -0.31 0.00", "O 1.54 -1.47 -0.31 0.00", "O 0.70 -2.61 -2.38 0.00", "O 0.70 -0.17 -2.39 0.00", "O -1.42 -1.40 -2.41 0.00", "O -1.75 1.24 1.91 0.17", "O 0.96 -0.09 1.93 0.16", "O 0.78 2.99 1.95 -0.01", "O -0.73 2.65 -0.29 0.20", "O 1.48 1.34 -0.30 0.20"]}, "spin_on_all_atoms_by_element": {"HSE06": {"Al": -0.01, "O": 0.88, "Si": 0.0, "Zn": 0.14}, "DD-PBE0": {"Al": -0.02, "O": 0.88, "Si": 0.0, "Zn": 0.13}, "r²SCAN": {"Al": -0.01, "O": 0.87, "Si": 0.0, "Zn": 0.15}, "PBEsol": {"Al": 0.0, "O": 0.86, "Si": 0.0, "Zn": 0.14}}, "isotopes": {"⁶⁷Zn": {"I": "5/2", "γ/2π_MHz/T": 2.669, "Q_barn": 0.122, "natural_abundance_percent": 4.1, "tests_on_radicals": {"with s-like spin": {"all_electron_a_in_HSE06_MHz": 577, "VASP's_error_percent": {"HSE06": -2, "r²SCAN": -1, "PBEsol": 0}}, "VASP's_error_in_b_in_HSE06_percent": 3}}, "²⁹Si": {"I": "1/2", "γ/2π_MHz/T": -8.465, "natural_abundance_percent": 4.6832, "tests_on_radicals": {"with s-like spin": {"all_electron_a_in_HSE06_MHz": -416, "VASP's_error_percent": {"HSE06": 1, "r²SCAN": -5, "PBEsol": 2}}, "with pure p spin": {"all_electron_a_in_HSE06_MHz": -145, "VASP's_error_percent": {"HSE06": 3, "r²SCAN": -15, "PBEsol": 8}}, "VASP's_error_in_b_in_HSE06_percent": -1}}, "¹⁷O": {"I": "5/2", "γ/2π_MHz/T": -5.774, "Q_barn": -0.0256, "natural_abundance_percent": 0.038, "tests_on_radicals": {"with s-like spin": {"all_electron_a_in_HSE06_MHz": -275, "VASP's_error_percent": {"HSE06": 3, "r²SCAN": 15, "PBEsol": 6}}, "with pure p spin": {"all_electron_a_in_HSE06_MHz": -58.8, "VASP's_error_percent": {"HSE06": 5, "r²SCAN": 69, "PBEsol": 19}}, "VASP's_error_in_b_in_HSE06_percent": 2}}, "²⁷Al": {"I": "5/2", "γ/2π_MHz/T": 11.103, "Q_barn": 0.1466, "natural_abundance_percent": 100.0, "tests_on_radicals": {"with s-like spin": {"all_electron_a_in_HSE06_MHz": 640, "VASP's_error_percent": {"HSE06": -1, "r²SCAN": -5, "PBEsol": 0}}, "with pure p spin": {"all_electron_a_in_HSE06_MHz": -118, "VASP's_error_percent": {"HSE06": 4, "r²SCAN": 11, "PBEsol": -4}}, "VASP's_error_in_b_in_HSE06_percent": 0}}}, "about_the_shells": "No symmetry was imposed on the runs. The approximate point group has those of the crystal's operations that keep the nearby atoms within 0.07 Å (0.2 Å in a flexible network, if its bonds match), and the main spins and their couplings within 15%, in HSE06 or on a mesh if one was run. Spins and tensors are averaged over it, since the supercell and its k-point often have less symmetry than the defect. Where they split like nuclei by more than that, the group found is too low. A shell is the nuclei of one element that lie about as far from the defect's middle and whose principal values match within about 5% of the largest, by symmetry or by chance. Its values are their mean, and its place, neighbours and axis are those of one of them. Only the defect's own atoms, those with the most spin and the most strongly coupled are given, and none that lies nearly as close to the defect's image in the next cell. The values are for one frozen structure, whose spin can be gathered on fewer atoms than ESR finds. A real centre that hops or tunnels between like distortions shows their average, and one on another of the host's sites may differ.", "approximate_point_group": "C1", "shells": [{"nucleus": "⁶⁷Zn", "count": 1, "role": "the defect's own", "place_Å": "0.01 1.39 1.16", "from_the_nearest_atom_with_the_most_spin_Å": 2.07, "neighbours": "6 O at 1.92 to 2.24 Å", "spin_on_each_atom": {"HSE06": 0.136, "DD-PBE0": 0.134, "r²SCAN": 0.146, "PBEsol": 0.143}, "spin_in_its_sphere_in_HSE06": {"s": -0.018, "p": -0.018, "d": 0.173}, "isotropic_a_MHz": {"HSE06": -75.2, "DD-PBE0": -86.9, "r²SCAN": -52.7, "PBEsol": -30.2}, "axial_b_MHz": {"HSE06": -19.4, "DD-PBE0": -19.9, "r²SCAN": -19.0, "PBEsol": -17.8}, "principal_values_in_HSE06_MHz": [-114, -56.6, -55.0], "axis_of_b_in_HSE06": "0.35 0.71 0.61", "quadrupole_coupling_eQVzz/h_MHz": {"HSE06": -25.2, "DD-PBE0": -26.1, "r²SCAN": -24.2, "PBEsol": -21.8}, "η_in_HSE06": 0.28}, {"nucleus": "²⁹Si", "count": 1, "role": "the defect's own", "place_Å": "-0.01 -1.39 -1.16", "from_the_nearest_atom_with_the_most_spin_Å": 3.23, "neighbours": "6 O at 1.73 to 1.88 Å", "spin_on_each_atom": {"HSE06": 0.0, "DD-PBE0": 0.0, "r²SCAN": 0.0, "PBEsol": 0.0}, "isotropic_a_MHz": {"HSE06": 1.41, "DD-PBE0": 1.5, "r²SCAN": 1.2, "PBEsol": 0.91}, "axial_b_MHz": {"HSE06": -0.18, "DD-PBE0": -0.18, "r²SCAN": -0.17, "PBEsol": -0.16}, "principal_values_in_HSE06_MHz": [1.66, 1.52, 1.06], "axis_of_b_in_HSE06": "0.31 0.76 0.57"}, {"nucleus": "¹⁷O", "count": 1, "place_Å": "-0.73 2.65 -0.29", "from_the_nearest_atom_with_the_most_spin_Å": 2.56, "neighbours": "3 Al at 1.87 to 1.94 Å and 1 Zn at 2.06 Å", "spin_on_each_atom": {"HSE06": 0.202, "DD-PBE0": 0.213, "r²SCAN": 0.175, "PBEsol": 0.163}, "spin_in_its_sphere_in_HSE06": {"s": 0.005, "p": 0.177}, "isotropic_a_MHz": {"HSE06": -28.8, "DD-PBE0": -32.8, "r²SCAN": -32.8, "PBEsol": -17.7}, "core's_part_of_a_in_HSE06_MHz": 28.5, "axial_b_MHz": {"HSE06": -34.1, "DD-PBE0": -36.3, "r²SCAN": -29.3, "PBEsol": -26.3}, "principal_values_in_HSE06_MHz": [-97.0, 5.32, 5.25], "axis_of_b_in_HSE06": "0.16 -0.67 0.73", "quadrupole_coupling_eQVzz/h_MHz": {"HSE06": -3.85, "DD-PBE0": -4.12, "r²SCAN": -3.22, "PBEsol": -3.0}, "η_in_HSE06": 0.88}, {"nucleus": "¹⁷O", "count": 1, "role": "the one with the most spin in HSE06", "place_Å": "1.48 1.34 -0.30", "neighbours": "3 Al at 1.86 to 1.95 Å and 1 Zn at 2.07 Å", "spin_on_each_atom": {"HSE06": 0.202, "DD-PBE0": 0.214, "r²SCAN": 0.176, "PBEsol": 0.165}, "spin_in_its_sphere_in_HSE06": {"s": 0.005, "p": 0.176}, "isotropic_a_MHz": {"HSE06": -27.3, "DD-PBE0": -31.2, "r²SCAN": -31.1, "PBEsol": -16.1}, "core's_part_of_a_in_HSE06_MHz": 28.4, "axial_b_MHz": {"HSE06": -34.0, "DD-PBE0": -36.2, "r²SCAN": -29.3, "PBEsol": -26.5}, "principal_values_in_HSE06_MHz": [-95.2, 6.76, 6.68], "axis_of_b_in_HSE06": "-0.59 0.27 0.76", "quadrupole_coupling_eQVzz/h_MHz": {"HSE06": -3.4, "DD-PBE0": -3.66, "r²SCAN": -2.82, "PBEsol": -2.62}, "η_in_HSE06": 0.72}, {"nucleus": "¹⁷O", "count": 1, "place_Å": "-1.75 1.24 1.91", "from_the_nearest_atom_with_the_most_spin_Å": 3.91, "neighbours": "3 Al at 1.87 to 1.95 Å and 1 Zn at 1.92 Å", "spin_on_each_atom": {"HSE06": 0.174, "DD-PBE0": 0.177, "r²SCAN": 0.162, "PBEsol": 0.151}, "spin_in_its_sphere_in_HSE06": {"s": 0.004, "p": 0.154}, "isotropic_a_MHz": {"HSE06": -23.7, "DD-PBE0": -26.9, "r²SCAN": -29.1, "PBEsol": -14.7}, "core's_part_of_a_in_HSE06_MHz": 25.0, "axial_b_MHz": {"HSE06": -29.9, "DD-PBE0": -30.7, "r²SCAN": -27.5, "PBEsol": -24.7}, "principal_values_in_HSE06_MHz": [-83.6, 6.24, 6.18], "axis_of_b_in_HSE06": "0.98 0.11 -0.14", "quadrupole_coupling_eQVzz/h_MHz": {"HSE06": -4.44, "DD-PBE0": -4.56, "r²SCAN": -4.05, "PBEsol": -3.84}, "η_in_HSE06": 0.74}, {"nucleus": "¹⁷O", "count": 1, "place_Å": "0.96 -0.09 1.93", "from_the_nearest_atom_with_the_most_spin_Å": 2.7, "neighbours": "3 Al at 1.84 to 1.95 Å and 1 Zn at 1.92 Å", "spin_on_each_atom": {"HSE06": 0.16, "DD-PBE0": 0.163, "r²SCAN": 0.148, "PBEsol": 0.136}, "spin_in_its_sphere_in_HSE06": {"s": 0.004, "p": 0.142}, "isotropic_a_MHz": {"HSE06": -23.8, "DD-PBE0": -26.8, "r²SCAN": -27.9, "PBEsol": -14.7}, "core's_part_of_a_in_HSE06_MHz": 22.9, "axial_b_MHz": {"HSE06": -27.5, "DD-PBE0": -28.3, "r²SCAN": -25.1, "PBEsol": -22.3}, "principal_values_in_HSE06_MHz": [-78.8, 3.85, 3.69], "axis_of_b_in_HSE06": "-0.57 0.80 -0.18", "quadrupole_coupling_eQVzz/h_MHz": {"HSE06": -4.19, "DD-PBE0": -4.28, "r²SCAN": -3.82, "PBEsol": -3.62}, "η_in_HSE06": 0.7}, {"nucleus": "¹⁷O", "count": 1, "place_Å": "-3.85 -0.02 1.91", "from_the_nearest_atom_with_the_most_spin_Å": 5.92, "neighbours": "4 Al at 1.85 to 1.99 Å", "spin_on_each_atom": {"HSE06": 0.024, "DD-PBE0": 0.021, "r²SCAN": 0.03, "PBEsol": 0.032}, "spin_in_its_sphere_in_HSE06": {"s": 0.001, "p": 0.021}, "isotropic_a_MHz": {"HSE06": -3.9, "DD-PBE0": -3.99, "r²SCAN": -5.67, "PBEsol": -3.27}, "core's_part_of_a_in_HSE06_MHz": 3.47, "axial_b_MHz": {"HSE06": -4.26, "DD-PBE0": -3.85, "r²SCAN": -5.13, "PBEsol": -5.2}, "principal_values_in_HSE06_MHz": [-12.4, 0.39, 0.34], "axis_of_b_in_HSE06": "0.84 0.51 0.15", "quadrupole_coupling_eQVzz/h_MHz": {"HSE06": 2.32, "DD-PBE0": 2.31, "r²SCAN": 2.24, "PBEsol": 2.21}, "η_in_HSE06": 0.39}, {"nucleus": "²⁷Al", "count": 1, "place_Å": "2.37 -0.01 0.60", "from_the_nearest_atom_with_the_most_spin_Å": 1.86, "neighbours": "6 O at 1.85 to 1.97 Å", "spin_on_each_atom": {"HSE06": -0.003, "DD-PBE0": -0.004, "r²SCAN": -0.003, "PBEsol": -0.002}, "spin_in_its_sphere_in_HSE06": {"s": -0.001, "p": -0.001, "d": -0.001}, "isotropic_a_MHz": {"HSE06": -11.1, "DD-PBE0": -11.8, "r²SCAN": -9.8, "PBEsol": -8.41}, "axial_b_MHz": {"HSE06": -0.43, "DD-PBE0": -0.42, "r²SCAN": -0.4, "PBEsol": -0.44}, "principal_values_in_HSE06_MHz": [-11.9, -10.7, -10.6], "axis_of_b_in_HSE06": "0.51 0.66 0.56", "quadrupole_coupling_eQVzz/h_MHz": {"HSE06": 2.96, "DD-PBE0": 2.95, "r²SCAN": 2.94, "PBEsol": 2.99}, "η_in_HSE06": 0.51}], "agreement_between_methods": {"about": "Each is against HSE06. The overlap is 1 − Σ|s − s′|/Σ(|s| + |s′|) over all atoms, and is 1 where their spins are the same. The counts and the mean are over the shells above that have a principal value of 5 MHz or more in HSE06, and the mean is of the changes' sizes, in the principal value whose axis lies nearest to that of HSE06's largest.", "DD-PBE0": {"overlap_of_the_atoms'_spins": 0.97, "shells_with_the_same_sign_of_a": "7 of 7", "same_strongest_shell": true, "mean_change_in_the_largest_principal_value_percent": 7}, "r²SCAN": {"overlap_of_the_atoms'_spins": 0.93, "shells_with_the_same_sign_of_a": "7 of 7", "same_strongest_shell": false, "mean_change_in_the_largest_principal_value_percent": 10}, "PBEsol": {"overlap_of_the_atoms'_spins": 0.88, "shells_with_the_same_sign_of_a": "7 of 7", "same_strongest_shell": false, "mean_change_in_the_largest_principal_value_percent": 25}}, "host_crystal": {"space_group": "R-3c", "primitive_cell_Å": ["-4.7596 0.0000 0.0000", "2.3798 -4.1219 0.0000", "-2.3798 1.3740 4.3321"], "supercell_matrix": [[-2, -3, -1], [0, 2, -1], [3, 0, -1]], "nearest_image_Å": 12.7}, "run_times": ["a rough start in PBEsol or PBEsol+U, an HSE06 relaxation, and the couplings in HSE06 and then in the three other methods, in VASP (190 atoms): 4,708 s on 16 vCPUs (AMD EPYC)."]}